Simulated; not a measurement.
{"series": "Capture at the levels of Mg_Si–Zr_Si in α-quartz SiO₂", "what_changes": "the charge", "about": "These values are gathered from the members' own records, and the series may have further members that aren't given here. A pair of members is compared in the methods that have both. The methods disagree on it if two put it in opposite orders, each by more than any stated margin, and it's otherwise too close to tell if one is within that margin. Signs are counted likewise. A percentage is null where the mean size is within the margin. Agreement between methods doesn't show that they're right.", "quantities": [{"quantity": "the level above the valence band, in eV", "methods_and_checks": ["DFT, in supercells of 120 to 224 sites, with the screened hybrid HSE06, r²SCAN with 1/ε∞ of exact exchange (DD-r²SCAN), the middle-range hybrid HISS and plain r²SCAN. Each has its own band edges and its own curves, along the line between the two charges' minima. A small v is a vacancy. HSE06's levels passed their lab check, missing 55 measured ones, mostly in Si, Ge and GaN, by 0.13 eV on average (10% of the gap), while HISS's and r²SCAN's failed it. HSE06's differences within a host missed by 0.14 eV, nearly their own mean size, its only three in oxides were about 0.4 eV too shallow, and no gate oxide or silicon nitride was checked."], "members": [{"member": "(0/-1)", "note": "-1 is never the stable charge. Its own record has further notes. In Mg_Si–Zr_Si(0), Mg has left its site.", "HSE06": 3.75, "DD-r²SCAN": 5.16, "HISS": 4.45, "r²SCAN": 2.63}, {"member": "(-1/-2)", "note": "-1 is never the stable charge. Its own record has further notes.", "HSE06": 3.52, "DD-r²SCAN": 5.45, "HISS": 4.3, "r²SCAN": 2.75}], "agreement": {"margin": 0.03, "all methods": {"on_each_member's_sign": {"disagree": 0}, "on_each_pair's_order": {"agree": 0}}, "DD-r²SCAN against HSE06": {"on_each_member's_sign": {"disagree": 0}, "on_each_pair's_order": {"agree": 0}, "mean_difference": 1.67, "mean_absolute_difference_as_percent_of_the_mean_size": 45.9, "mean_absolute_difference_in_changes_between_members_as_percent_of_their_mean_size": 226.1}, "HISS against HSE06": {"on_each_member's_sign": {"disagree": 0}, "on_each_pair's_order": {"disagree": 0}, "mean_difference": 0.74, "mean_absolute_difference_as_percent_of_the_mean_size": 20.4, "mean_absolute_difference_in_changes_between_members_as_percent_of_their_mean_size": 34.8}, "r²SCAN against HSE06": {"on_each_member's_sign": {"disagree": 0}, "on_each_pair's_order": {"agree": 0}, "mean_difference": -0.945, "mean_absolute_difference_as_percent_of_the_mean_size": 26.0, "mean_absolute_difference_in_changes_between_members_as_percent_of_their_mean_size": 152.2}}}, {"quantity": "the mean of the two charges' relaxation energies, in eV", "methods_and_checks": ["DFT, in supercells of 120 to 224 sites, with the screened hybrid HSE06, r²SCAN with 1/ε∞ of exact exchange (DD-r²SCAN), the middle-range hybrid HISS and plain r²SCAN. Each has its own band edges and its own curves, along the line between the two charges' minima. A small v is a vacancy. These missed their lab check: 20 in HSE06, mostly in GaN, were too large by 0.17 eV on average (53% of their mean), as an offset and not a factor, though changes within a host were good to 28%."], "members": [{"member": "(0/-1)", "note": "-1 is never the stable charge. Its own record has further notes. In Mg_Si–Zr_Si(0), Mg has left its site.", "HSE06": 3.88, "DD-r²SCAN": 4.84, "HISS": 4.6, "r²SCAN": 3.31}, {"member": "(-1/-2)", "note": "-1 is never the stable charge. Its own record has further notes.", "HSE06": 1.74, "DD-r²SCAN": 1.92, "HISS": 1.89, "r²SCAN": 1.49}], "agreement": {"margin": 0.03, "all methods": {"on_each_member's_sign": {"disagree": 0}, "on_each_pair's_order": {"disagree": 0}}, "DD-r²SCAN against HSE06": {"on_each_member's_sign": {"disagree": 0}, "on_each_pair's_order": {"disagree": 0}, "mean_difference": 0.57, "mean_absolute_difference_as_percent_of_the_mean_size": 20.3, "mean_absolute_difference_in_changes_between_members_as_percent_of_their_mean_size": 36.4}, "HISS against HSE06": {"on_each_member's_sign": {"disagree": 0}, "on_each_pair's_order": {"disagree": 0}, "mean_difference": 0.435, "mean_absolute_difference_as_percent_of_the_mean_size": 15.5, "mean_absolute_difference_in_changes_between_members_as_percent_of_their_mean_size": 26.6}, "r²SCAN against HSE06": {"on_each_member's_sign": {"disagree": 0}, "on_each_pair's_order": {"disagree": 0}, "mean_difference": -0.41, "mean_absolute_difference_as_percent_of_the_mean_size": 14.6, "mean_absolute_difference_in_changes_between_members_as_percent_of_their_mean_size": 15.0}}}, {"quantity": "the classical barrier to capturing an electron, in eV, where the level is in the gap and the curves give one under 2.5", "methods_and_checks": ["DFT, in supercells of 120 to 224 sites, with the screened hybrid HSE06, r²SCAN with 1/ε∞ of exact exchange (DD-r²SCAN), the middle-range hybrid HISS and plain r²SCAN. Each has its own band edges and its own curves, along the line between the two charges' minima. A small v is a vacancy. These missed their lab check: half of 16 in HSE06 were 0.12 to 2.3 eV where the measured activation energy is under 0.09, so a high one doesn't show that the real capture is slow."], "members": [{"member": "(0/-1)", "note": "-1 is never the stable charge. Its own record has further notes. In Mg_Si–Zr_Si(0), Mg has left its site. HSE06's, DD-r²SCAN's and r²SCAN's rest on an extended curve. In HISS the carrier moves to other atoms on the way to the conduction band, and the curves follow it.", "HSE06": 0.01, "DD-r²SCAN": 0.01, "HISS": 0.0, "r²SCAN": 0.0}, {"member": "(-1/-2)", "note": "-1 is never the stable charge. Its own record has further notes."}]}, {"quantity": "the classical barrier to capturing a hole, in eV, where the level is in the gap and the curves give one under 2.5", "methods_and_checks": ["DFT, in supercells of 120 to 224 sites, with the screened hybrid HSE06, r²SCAN with 1/ε∞ of exact exchange (DD-r²SCAN), the middle-range hybrid HISS and plain r²SCAN. Each has its own band edges and its own curves, along the line between the two charges' minima. A small v is a vacancy. These missed their lab check: half of 16 in HSE06 were 0.12 to 2.3 eV where the measured activation energy is under 0.09, so a high one doesn't show that the real capture is slow."], "members": [{"member": "(0/-1)", "note": "-1 is never the stable charge. Its own record has further notes. In Mg_Si–Zr_Si(0), Mg has left its site.", "HSE06": 0.01, "DD-r²SCAN": 0.01, "HISS": 0.02, "r²SCAN": 0.0}, {"member": "(-1/-2)", "note": "-1 is never the stable charge. Its own record has further notes. HSE06's is not found, as the level stops moving. HISS's rests on an extended curve. In HSE06 the carrier moves to other atoms on the way to the valence band, and the curves follow it."}]}]}